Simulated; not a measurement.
{"formula": "Ca3Ni2Zn2P4", "space_group": "P-3m1", "property": "magnetic moments under pressure", "method": {"name": "r²SCAN, from cells of slightly less and more volume with the shape and atoms relaxed, at 0 K", "program": "dft", "known_error": "In our tests of r²SCAN on three strongly magnetic metals, the net moment's fall with pressure was within 12% of the measured one in two of them, but three times too small in YFe₂, and in 29 crystals whose d ln m/d ln V was 1 or more, another meta-GGA found no magnetic order in half, and typically differed by a factor of two in the rest."}, "caution": "The crystal's structure or ground state is in some doubt; see the notes after the results.", "structure": {"cell": {"a": 3.902, "c": 15.189}, "sites": [["Ca", "1a", 0, 0, 0], ["Ca", "2c", 0, 0, 0.272], ["Ni", "2d", "1/3", "2/3", 0.1362], ["Zn", "2d", "1/3", "2/3", 0.5592], ["P", "2d", "1/3", "2/3", 0.3924], ["P", "2d", "1/3", "2/3", 0.8633]], "relaxed_in": "r²SCAN", "starting_structure": "a calculated one, made by putting other elements into a structure from the Materials Project or the Crystallography Open Database and relaxing it with the learned potential PET-OMat"}, "values": {"log_moment_slope_with_log_volume": 0.68, "hydrostatic_bulk_modulus_GPa": 82.8}, "ground_state": {"method": "r²SCAN", "program": "dft", "energy_above_hull_meV_per_atom": 38, "magnetic_order": "ferromagnetic", "kind_of_order_is_decided_in_this_method": false}, "notes_on_the_results": {"notes": ["With 2% less and more volume (steps of 0.02 in ln V), and the shape and atoms relaxed, in the same magnetic order, the pressure changes by +1.72 and −1.59 GPa, which is a bulk modulus of 82.8 GPa. Each 1% of volume changes a by 0.26% and c by 0.48%.", "The integral of the spin density's size, which is 0.06 μB per atom, changes by −1.30% when squeezed and by +1.42% when stretched, so d ln m/d ln V is 0.68. The net moment changes by −0.004 and +0.005 μB per formula unit.", "The remaining notes are on the crystal's structure and ground state.", "The magnetic order is undecided, since the lowest states are too close to rank with confidence. DFT often gives a metal weak moments that the real one lacks, so this one's may not be real."]}, "run_times": {"this_property": ["r²SCAN relaxation in a fixed cell, 5 runs (11 atoms, 676 k-points, spin-polarised): from 21 s (2 steps) to 46 s (4 steps) on 16 vCPUs (AMD EPYC), summing to 2.6 min."]}}